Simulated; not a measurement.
{"formula": "Sr2Au4Zn2Ga", "space_group": "I4/mmm", "property": "Bader charges", "method": {"name": "r²SCAN, with Bader's analysis of the density", "program": "our DFT code", "known_error": "In our tests on over 100 crystals, our DFT code's and VASP's mean charges of an element differed by 0.01 e in the median, and by about 0.3 e at most, in perchlorates, where our DFT code's match a calculation with all the electrons."}, "notes": ["A Bader charge is not an oxidation state: in a salt it's usually smaller, and in an alloy it also counts how the atoms share the space.", "Our own script averages the atoms' charges, and gives any maximum of the density on a bond between two like atoms of a non-metal or metalloid to those atoms.", "Electrons between the atoms, as in an electride, count as an atom's unless the density has a maximum there.", "The values leave out spin–orbit coupling."], "values": {"mean_charges_e": {"Sr": 1.44, "Au": -0.91, "Zn": 0.2, "Ga": 0.35}, "mean_basin_volumes_Å3": {"Sr": 18.2, "Au": 27.8, "Zn": 17.3, "Ga": 16.5}}, "structure": {"cell": {"a": 6.873, "c": 8.409}, "sites": [["Sr", "4d", 0, 0.5, 0.25], ["Au", "8h", 0.2672, 0.2672, 0], ["Zn", "4e", 0, 0, 0.3297], ["Ga", "2a", 0, 0, 0]], "relaxed_in": "r²SCAN", "starting_structure": "a calculated one from the Alexandria database"}, "ground_state": {"method": "r²SCAN", "program": "our DFT code", "energy_above_hull_meV_per_atom": 112, "magnetic_order": "none"}, "run_times": {"this_property": ["Our DFT code, r²SCAN single point with Bader charges (9 atoms, 432 k-points): 38 s on 4 vCPUs (Intel Xeon)."]}}